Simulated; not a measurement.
{"formula": "CeAgSi2", "space_group": "Cmcm", "property": "orbital make-up of the electronic states", "method": {"name": "r²SCAN, with Löwdin's projections of the states", "program": "our DFT code", "known_error": "In our tests on 61 crystals, our DFT code and VASP agreed within 0.05 eV on a centre and 1 point on a share nine times in ten, but another choice of orbitals often changes a share by 10 to 60% of itself, and typically moves a centre by 0.1 eV, or by 0.3 for an early metal's d and 0.7 for a metal's p."}, "notes": ["Our DFT code projects the states on free atoms' orbitals, made orthogonal by Löwdin's method, and our own script averages over energy, so counts and shares are approximate.", "A shell's centre is the mean energy of the middle 80% of its filled states, over all its element's atoms, and its marks are the means around their 10% and 90% points. Its count includes its share of the bonds, so a formally empty shell has one too.", "Energies are from the Fermi level, and states are counted down to −12 eV, or −17 for Ce 5d and Si 3p. A shell may have gaps between its marks, so its centre is a mean and needn't be a level. Weight in a distant band can pull a mark far out, and the centre too.", "Densities of states are of both spins, and are converged to about 5%, except beside narrow peaks and in dips. Those at the Fermi level are averaged over about 0.1 eV, so beside a steep edge they take in its tail.", "The rest of the states lies in shells that aren't named, such as most elements' outer s, or in no orbital, as between the atoms. Most metals' empty p shells aren't projected on, so their neighbours' counts and shares take in part of that weight.", "The d shell of Ce is wide enough to take in part of the neighbours' states, so its weight in the filled states and at the Fermi level can be too high.", "These states are calculated without spin–orbit coupling, which would split Ce 4f.", "The remaining notes are on the crystal's structure and ground state.", "r²SCAN leaves the 4f electron of trivalent Ce at the Fermi level, which can make an insulator a metal. A partly filled 4f shell has several states in r²SCAN, and a calculation can end in one that is up to 0.1 eV per atom above the lowest.", "r²SCAN can give a metal moments that are too large, or that the real one lacks, and can choose the wrong order."], "values": {"filled_shells": {"Ce 5d": {"electrons_per_atom": 2.4, "centre_eV": -2.7, "lower_mark_eV": -8.1, "upper_mark_eV": -0.6}, "Ce 4f": {"electrons_per_atom": 1.1, "centre_eV": -0.47, "lower_mark_eV": -1.8, "upper_mark_eV": -0.2}, "Ag 4d": {"electrons_per_atom": 9.7, "centre_eV": -5.69, "lower_mark_eV": -6.7, "upper_mark_eV": -4.2}, "Si 3p": {"electrons_per_atom": 2.9, "centre_eV": -3.58, "lower_mark_eV": -7.5, "upper_mark_eV": -1.1}}, "states_at_the_fermi_level_per_eV_per_atom": 0.39, "mean_states_per_eV_per_atom_in_ranges_from_the_fermi_level": {"−1.5 to 0 eV": 0.5, "−0.3 to 0 eV": 0.45, "0 to 0.3 eV": 0.5, "0 to 1.5 eV": 1.96}, "shares_at_the_fermi_level_percent": {"Ce 4f": 43, "Si 3p": 23, "Ce 5d": 21, "Ag 4d": 3, "the rest": 9}, "states_at_the_fermi_level_per_eV_per_atom_of_its_element": {"Ce 5d": 0.33, "Ce 4f": 0.68, "Ag 4d": 0.052, "Si 3p": 0.18}}, "structure": {"cell": {"a": 4.239, "b": 17.54, "c": 4.244}, "sites": [["Ce", "4c", 0, 0.0976, 0.25], ["Ag", "4c", 0, 0.7518, 0.25], ["Si", "4c", 0, 0.3357, 0.25], ["Si", "4c", 0, 0.4676, 0.25]], "relaxed_in": "r²SCAN", "starting_structure": "a calculated one from the Materials Project"}, "ground_state": {"method": "r²SCAN", "program": "our DFT code", "energy_above_hull_meV_per_atom": 0, "magnetic_order": "antiferromagnetic"}, "notes_on_the_results": {"notes": ["Within 1.5 eV of the Fermi level the density of states, per eV and atom and averaged over about 0.1 eV, is highest (5.16) at +1.40 eV. Within 1.5 eV of the Fermi level it is lowest (0.36) at −0.75 eV."]}, "run_times": {"this_property": ["Our DFT code, r²SCAN single point with density of states (16 atoms, 180 k-points, 1,024-point k-mesh for the density of states, spin-polarised): 1.9 min on 16 vCPUs (AMD EPYC)."]}}